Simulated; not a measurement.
{"formula": "CaLaCuFeO6", "space_group": "Pc", "property": "magnetic ground state among collinear orders", "method": {"name": "r²SCAN+U (U = 2.5 eV on Fe)", "program": "dft", "known_error": "On oxides and halides with a U in our tests, it told rightly whether a magnet has a net moment or is an antiferromagnet in 158 of 184, missed measured ordered moments by 0.3 μB on average, and gave an order to 10 of 11 that really have none. Its competing phases and elements may have used one too. Put on one zero, their energies agreed within 0.13 meV per atom in nine of ten, but about one magnetic run in fifty ended in another state."}, "notes": ["The moments are spins alone, and a site's is that within a sphere whose radius is about 0.4 of its atom's shortest bond.", "A label such as O1 counts that element's sites, in the structure's order.", "r²SCAN binds monovalent Cu in oxides too weakly against divalent Cu and the metal, by about 0.1 eV for each Cu atom in our test against measurement. So it makes Cu₂O unstable against CuO and Cu, though the real one is stable."], "caution": "Some of these results are doubtful; see the notes after them.", "structure": {"cell": {"a": 5.459, "b": 5.45, "c": 9.285, "beta": 125.95}, "sites": [["Ca", "2a", 0, 0.2121, 0], ["La", "2a", 0.4902, 0.2716, 0.5005], ["Cu", "2a", 0.7426, 0.252, 0.2497], ["Fe", "2a", 0.2436, 0.2508, 0.7508], ["O", "2a", 0.0537, 0.0198, 0.2817], ["O", "2a", 0.4169, 0.4735, 0.2124], ["O", "2a", 0.4815, 0.0284, 0.7199], ["O", "2a", 0.5649, 0.2605, -0.002], ["O", "2a", 0.9346, 0.235, 0.5027], ["O", "2a", 1.0045, 0.4633, 0.7881]], "relaxed_in": "r²SCAN+U (U = 2.5 eV on Fe)", "starting_structure": "a calculated one from the Materials Project"}, "values": {"magnetic_order": "antiferromagnetic", "kind_of_order_is_decided_in_this_method": false, "net_moment_μB_per_formula_unit": 0.0, "site_moments_μB": {"Cu": [0.74, -0.74], "Fe": [3.29, -3.29], "O1": [0.06, -0.06], "O2": [0.07, -0.07], "O3": [0.06, -0.06], "O4": [0.09, -0.09], "O5": [0.08, -0.08], "O6": [0.07, -0.07]}, "list_of_orders": [{"order": "parallel spins on Fe with Cu opposed", "energy_meV_per_magnetic_atom": 0}, {"order": "the ground state's order (spins opposed in 2/3 of the Fe–Fe pairs at 5.41 Å)", "energy_meV_per_magnetic_atom": 11.0}, {"order": "spins opposed in half of the Fe–Fe pairs at 5.41 Å", "energy_meV_per_magnetic_atom": 19.8}, {"order": "spins opposed in half of the Fe–Fe pairs at 5.41 Å (0.5 μB on Cu)", "energy_meV_per_magnetic_atom": 34}]}, "ground_state": {"method": "r²SCAN+U", "program": "dft", "energy_above_hull_meV_per_atom": 49}, "notes_on_the_results": {"notes": ["By their coarse meshes of k-points, the list's energies can be several meV off.", "The magnetic order is undecided, since the lowest states are too close to rank with confidence. One of them has a net moment of 2.0 μB per formula unit, and the values are for another. Spins are parallel out to 3.77 Å, and opposed in all of the Cu–Fe pairs at 3.85 Å and in all at 3.87 Å. The spins form alternating (1 0 −1) layers, 2.7 Å apart. The pairs that O bridges at over 140° are Cu–O–Fe at 3.75 Å (155°) and 3.77 Å (159°), all parallel; and Cu–O–Fe at 3.85 Å (158°) and 3.87 Å (162 to 163°), all opposed.", "This is the lowest state found from 17 collinear starts. The list's distances and energies, per Cu or Fe atom, are from rougher runs with fewer k-points, on the structure relaxed from parallel spins. With the two compared states relaxed and with the full k-points, this state lies 3.9 meV per Cu or Fe atom below the state whose large Fe spins are parallel. The list leaves out further states, from +39 up.", "This order ends lower than in the list, after a relaxation that strains the crystal by up to 1.7%.", "The electrons with a U may settle in several states, and this is the lowest that a search found in this cell.", "The crystal comes out as a metal with its U, which suits insulators: a U favours moments, and an order of charges or orbitals that would open a gap can be missed."]}}